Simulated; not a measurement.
{"material": "Hf₂Ni on ZnO(10-10)", "family": "contacts to zinc oxide and gallium oxide", "design": {"semiconductor": "ZnO", "face": "(10-10)", "contact": "Hf2Ni"}, "name": "Hf₂Ni on ZnO(10-10)", "semiconductor": "ZnO", "semiconductor_face": "(10-10)", "contact": "Hf2Ni", "contact_structure": "relaxed from COD 1524523", "contact_space_group": "I4/mcm", "spin": "none, so any magnetic order is left out", "terminating_element": null, "segregated_element": null, "method": "Periodic cells of alternating semiconductor and contact, each with two interfaces and its own orientation of the contact, which takes the strain. The learned potential PET-MAD chose each cell's endings and arrangement. Our DFT code then relaxed all but the semiconductor's middle in r²SCAN (PAW, 480 eV). A barrier joins r²SCAN's Fermi level to the bulk's HSE06 band edges through the electrostatic potential in that middle, with spin–orbit coupling in the valence edge. It and the interface energy are means of the cell's two interfaces. The interface energy is against the bulk semiconductor and the strained contact, whose strain energy is the learned potential's, at the chemical potentials given, which are in the middle of any range that is left free, and against the pure element for any added atoms. That with no reservoir has each cell at the potentials that favour it least, of those that the two crystals allow. A relaxation has settled once its forces are under 0.12 eV/Å and the next step promises under 0.03 eV, or once they are under 0.35 eV/Å and two steps have gained under 0.03 eV.", "check_against_measurements": {"summary": "This method failed its comparison with measurements on such contacts. Against published electron barriers of 28 contacts on ZnO and β-Ga₂O₃, it was 0.57 eV off (root mean square), and 0.28 eV too low on average. The difference between two contacts was 0.75 eV off, which is worse than the 0.25 eV of predicting none, as it makes barriers vary with the metal far more than measured ones do. Compounds and interface energies are unchecked. That comparison came before the search was made to favour stoichiometric faces, and a rerun of most of its cases was still worse than predicting none. The calculated gaps of ZnO and β-Ga₂O₃ are only 2.50 and 4.19 eV, against a measured 3.35 (as quoted in Allen's thesis, University of Canterbury, 2008) and 4.88 (as quoted by Mock et al., Physical Review B 96, 245205, 2017), so hole barriers are probably too low. So these values are this method's, and aren't known to be a real contact's.", "properties": {}}, "notes": ["every interface is clean and at 0 K; the search lets the outer 3 to 4 Å of each crystal mix, which for a reactive metal can take up most or all of the contact, as that may be only 11 Å thick", "the search is short and can miss the lowest arrangement, and the barriers have no image lowering or band bending", "the k-mesh is shifted to leave out the zone's centre, so states at a band's very edge aren't sampled; a negative barrier means that the Fermi level lies in the band, and its size is rough", "VASP supplied the band edges' small steps from the k-mesh to the true extrema, and the spin–orbit shift", "in choosing the cells, any more or less O than a stoichiometric face has was priced at whichever end of the semiconductor's range of chemical potentials favours it least"], "caution": "Some of these results are doubtful; see the notes after them.", "electron_barrier_eV": -0.47, "hole_barrier_eV": 2.96, "hse06_band_gap_eV": 2.5, "interface_energy_J_per_m2": -5.01, "interface_energy_with_no_reservoir_J_per_m2": -2.46, "values_are": "means over the cells", "cells_without_a_result": 0, "barrier_standard_error_eV": 0.27, "barrier_standard_error_is": "from the 0.27 eV by which such a contact's cells usually scatter", "chemical_potentials_against_the_elements_eV": {"Zn": -1.64, "O": -1.64, "Hf": -0.24, "Ni": -0.48}, "cells": [{"contact_face": "(100)", "contact_strains_percent": [1.6, -0.2], "area_angstrom2": 33.8, "formula": "Hf20Ni8O35Zn29", "electron_barrier_eV": -0.47, "hole_barrier_eV": 2.96, "interface_energy_J_per_m2": -5.01, "rough_electron_barriers_at_the_semiconductors_upper_and_lower_faces_from_the_field_in_its_middle_eV": [-0.35, -0.58], "k_mesh": [6, 4, 1], "largest_force_eV_per_angstrom": 0.114, "relaxation_settled": true, "thickest_mixed_layer_angstrom": 2.5, "contact_atoms": 28, "contact_atoms_over_3.6_angstrom_from_the_semiconductors": 12, "structure_from_the_learned_potential": {"lattice_angstrom": [[0.0, 5.226, 0.0], [-6.478, 0.0, 0.0], [1.288, -0.939, 37.379]], "species": ["Hf", "Hf", "Ni", "Ni", "Hf", "Hf", "O", "Zn", "O", "Hf", "O", "O", "Hf", "O", "Zn", "Zn", "O", "O", "Zn", "O", "O", "Zn", "Zn", "Zn", "O", "Zn", "O", "Zn", "O", "Zn", "O", "Zn", "O", "Zn", "O", "Zn", "O", "Zn", "O", "Zn", "O", "Zn", "O", "Zn", "O", "Zn", "O", "Zn", "O", "Zn", "O", "Zn", "O", "Zn", "O", "Zn", "Zn", "O", "O", "Zn", "O", "O", "Zn", "Zn", "Zn", "Zn", "O", "O", "Hf", "O", "O", "Hf", "O", "O", "Hf", "Hf", "Ni", "Ni", "Hf", "Hf", "Hf", "Hf", "Ni", "Ni", "Hf", "Hf", "Hf", "Hf", "Ni", "Ni", "Hf", "Hf"], "cartesian_positions_angstrom": [[-5.539, 2.222, -14.471], [-1.162, 4.797, -14.262], [-3.41, 0.805, -13.403], [-3.294, 3.47, -13.36], [-5.291, 4.61, -12.315], [-1.344, 2.097, -12.283], [-0.82, 5.253, -11.966], [-4.081, 1.987, -11.532], [-5.987, 2.681, -11.463], [-2.538, 4.822, -10.664], [-4.522, 4.355, -10.264], [-1.667, 2.99, -10.239], [-6.253, 3.474, -9.504], [-0.669, 5.201, -9.281], [-3.129, 1.946, -9.128], [-3.248, 5.252, -7.637], [-6.409, 2.738, -7.654], [-3.223, 3.263, -7.591], [-0.086, 0.568, -7.517], [-4.875, 0.553, -6.584], [-1.722, 0.656, -6.488], [-1.678, 2.659, -6.514], [-4.736, 2.574, -6.51], [-4.86, 0.003, -4.663], [-4.856, 3.238, -4.712], [-1.621, 0.018, -4.635], [-1.611, 3.263, -4.694], [0.0, 2.62, -3.74], [0.0, 0.64, -3.74], [-3.239, 2.62, -3.74], [-3.239, 0.64, -3.74], [-3.239, 0.008, -1.87], [-3.239, 3.253, -1.87], [0.0, 0.008, -1.87], [0.0, 3.253, -1.87], [-4.858, 2.62, -0.935], [-4.858, 0.64, -0.935], [-1.619, 2.62, -0.935], [-1.619, 0.64, -0.935], [-1.619, 0.008, 0.935], [-1.619, 3.253, 0.935], [-4.858, 0.008, 0.935], [-4.858, 3.253, 0.935], [-3.239, 2.62, 1.87], [-3.239, 0.64, 1.87], [0.0, 2.62, 1.87], [0.0, 0.64, 1.87], [0.0, 0.008, 3.74], [0.0, 3.253, 3.74], [-3.239, 0.008, 3.74], [-3.239, 3.253, 3.74], [-1.61, 2.604, 4.618], [-1.62, 0.628, 4.69], [-4.872, 2.616, 4.643], [-4.85, 0.634, 4.701], [-4.83, 5.222, 6.554], [-1.594, 5.217, 6.537], [-1.628, 3.235, 6.506], [-4.905, 3.237, 6.562], [-3.261, 2.488, 7.156], [-3.213, 0.598, 7.548], [-6.446, 0.688, 7.471], [-0.056, 2.641, 7.639], [-6.389, 4.667, 8.995], [-2.573, 0.78, 9.502], [-1.54, 2.933, 9.762], [-2.883, 4.306, 10.387], [-5.492, 0.104, 10.573], [-4.353, 3.973, 11.681], [-6.522, 3.237, 11.71], [-4.065, 1.994, 11.804], [-6.075, 1.307, 12.032], [-1.324, 0.912, 13.046], [-2.939, 4.169, 13.232], [-0.866, 4.016, 13.422], [-3.321, 1.148, 13.51], [-5.352, -0.028, 14.396], [-5.352, 2.584, 14.595], [-3.143, 3.819, 15.477], [-0.99, 1.337, 15.461], [-4.163, 1.216, 16.58], [-6.42, 3.946, 16.588], [-2.039, 2.564, 17.656], [-2.045, -0.039, 17.641], [-6.339, 1.268, 18.711], [-4.215, 3.868, 18.691], [-0.984, 3.879, 19.785], [-3.116, 1.26, 19.773], [-5.303, -0.064, 20.849], [-5.31, 2.574, 20.845], [-3.153, 3.868, 21.879], [-0.964, 1.23, 21.912]]}, "structure_relaxed_in_r2scan": {"lattice_angstrom": [[0.0, 5.226, 0.0], [-6.478, 0.0, 0.0], [1.334, -0.907, 37.307]], "species": ["Hf", "Hf", "Ni", "Ni", "Hf", "Hf", "O", "Zn", "O", "Hf", "O", "O", "Hf", "O", "Zn", "Zn", "O", "O", "Zn", "O", "O", "Zn", "Zn", "Zn", "O", "Zn", "O", "Zn", "O", "Zn", "O", "Zn", "O", "Zn", "O", "Zn", "O", "Zn", "O", "Zn", "O", "Zn", "O", "Zn", "O", "Zn", "O", "Zn", "O", "Zn", "O", "Zn", "O", "Zn", "O", "Zn", "Zn", "O", "O", "Zn", "O", "O", "Zn", "Zn", "Zn", "Zn", "O", "O", "Hf", "O", "O", "Hf", "O", "O", "Hf", "Hf", "Ni", "Ni", "Hf", "Hf", "Hf", "Hf", "Ni", "Ni", "Hf", "Hf", "Hf", "Hf", "Ni", "Ni", "Hf", "Hf"], "cartesian_positions_angstrom": [[-5.496, 2.214, -14.485], [-1.206, 4.784, -14.296], [-3.439, 0.832, -13.429], [-3.291, 3.483, -13.358], [-5.293, 4.607, -12.305], [-1.352, 2.102, -12.266], [-0.825, 5.271, -11.993], [-4.076, 1.995, -11.537], [-5.979, 2.684, -11.475], [-2.557, 4.82, -10.667], [-4.529, 4.373, -10.252], [-1.646, 3.002, -10.23], [-6.258, 3.489, -9.514], [-0.646, 5.217, -9.286], [-3.137, 1.95, -9.148], [-3.241, 5.248, -7.642], [-6.401, 2.741, -7.667], [-3.222, 3.259, -7.601], [-0.079, 0.588, -7.523], [-4.871, 0.563, -6.583], [-1.71, 0.665, -6.492], [-1.677, 2.668, -6.53], [-4.729, 2.578, -6.518], [-4.86, 0.002, -4.676], [-4.856, 3.238, -4.708], [-1.621, 0.017, -4.648], [-1.611, 3.261, -4.697], [0.0, 2.62, -3.74], [0.0, 0.64, -3.74], [-3.239, 2.62, -3.74], [-3.239, 0.64, -3.74], [-3.239, 0.008, -1.87], [-3.239, 3.253, -1.87], [0.0, 0.008, -1.87], [0.0, 3.253, -1.87], [-4.858, 2.62, -0.935], [-4.858, 0.64, -0.935], [-1.619, 2.62, -0.935], [-1.619, 0.64, -0.935], [-1.619, 0.008, 0.935], [-1.619, 3.253, 0.935], [-4.858, 0.008, 0.935], [-4.858, 3.253, 0.935], [-3.239, 2.62, 1.87], [-3.239, 0.64, 1.87], [0.0, 2.62, 1.87], [0.0, 0.64, 1.87], [0.0, 0.008, 3.74], [0.0, 3.253, 3.74], [-3.239, 0.008, 3.74], [-3.239, 3.253, 3.74], [-1.61, 2.605, 4.631], [-1.619, 0.629, 4.692], [-4.873, 2.62, 4.667], [-4.85, 0.635, 4.704], [-4.825, 5.223, 6.565], [-1.589, 5.219, 6.55], [-1.629, 3.24, 6.506], [-4.897, 3.232, 6.596], [-3.242, 2.5, 7.216], [-3.212, 0.598, 7.554], [-6.441, 0.691, 7.472], [-0.058, 2.648, 7.668], [-6.401, 4.705, 9.024], [-2.587, 0.737, 9.521], [-1.525, 2.914, 9.831], [-2.922, 4.232, 10.323], [-5.471, 0.128, 10.56], [-4.352, 3.976, 11.711], [-6.538, 3.257, 11.693], [-4.083, 1.989, 11.802], [-6.094, 1.324, 12.031], [-1.326, 0.913, 13.017], [-2.906, 4.181, 13.192], [-0.862, 4.015, 13.449], [-3.316, 1.13, 13.504], [-5.35, -0.029, 14.394], [-5.356, 2.56, 14.571], [-3.194, 3.789, 15.506], [-0.956, 1.357, 15.515], [-4.221, 1.204, 16.598], [-6.385, 3.949, 16.578], [-2.052, 2.571, 17.618], [-2.062, -0.047, 17.585], [-6.359, 1.276, 18.697], [-4.238, 3.861, 18.678], [-0.979, 3.888, 19.714], [-3.128, 1.257, 19.712], [-5.298, -0.06, 20.813], [-5.317, 2.579, 20.82], [-3.096, 3.889, 21.794], [-0.968, 1.247, 21.808]]}}], "notes_on_the_results": {"notes": ["in cell 1 one or more of the contact's atoms have at least four O neighbours, as in their oxide, which the mixed layer's thickness can miss; the barrier is that of this reacted interface", "in cell 1 the two interfaces together hold much more O than the semiconductor's formula gives, as the search could add and remove atoms; a real contact with less O to draw on could have another barrier", "at electron barriers under 0.37 eV the Fermi level is inside r²SCAN's own conduction band, whose electrons may hold the barrier up", "in its cell the two crystals have mixed, so the interface isn't abrupt: the barrier there is that of the mixed layer found, and not of the contact's own crystal and face, and the interface energy includes the heat of that reaction, as far as this thin cell and short search let it go", "the search could add or remove atoms at the chemical potentials given, as if from a reservoir, and the interface energy includes what that gained; had the two crystals been their only source, with pure elements left over, the same cells would give −2.46 J/m², or less if those elements reacted in turn"]}, "run_times": ["structure search with the learned potential PET-MAD (92 atoms): 553 s on 16 vCPUs (AMD EPYC).", "r²SCAN relaxation in our DFT code (92 atoms): 94 s on 16 vCPUs (AMD EPYC).", "r²SCAN single point in our DFT code (92 atoms): 454 s on 16 vCPUs (AMD EPYC)."]}